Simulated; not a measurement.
{"formula": "LaBiScO2", "space_group": "Cmcm", "property": "relaxed structure and formation energy", "method": {"name": "r²SCAN", "program": "dft", "known_error": "On oxides and halides in our tests, it missed measured formation enthalpies by 0.07 eV per atom and volumes by 1% on average. Its competing phases and elements may have used any of our builds. Put on one zero, their energies agreed within 0.13 meV per atom in nine of ten, but about one magnetic run in fifty ended in another state."}, "notes": ["A learned potential took the relaxation's first steps, and DFT finished it. No distortion of lower symmetry was looked for, except any that an order of spins or orbitals brings, so the crystal may be unstable against one.", "The values with spin–orbit coupling rest on a further run, with no atom moved. All the others leave it out.", "The hull is built from a list of measured and predicted phases of these elements, in the same method. Most of those were relaxed by a learned potential and then loosely by DFT, which in a few left the potential's cell as it was.", "In our tests the cohesive energies of 22 transition metals missed by 0.4 eV per atom on average, and a compound carries its elements' errors in proportion.", "Without spin–orbit coupling, which lowers free atoms of Tl, Pb, Bi and Po, the cohesive energy is too high.", "The states at the Fermi level are averaged over about 0.1 eV.", "Our list of phases has no other structure of this formula, so none was compared."], "caution": "Some of these results are doubtful; see the notes after them.", "values": {"formation_energy_eV_per_atom": -2.82, "energy_above_hull_meV_per_atom": 103, "cohesive_energy_eV_per_atom": 6.0, "band_gap_eV": 0.0, "states_at_fermi_level_per_eV_per_atom": 0.13, "unenhanced_sommerfeld_coefficient_mJ_per_K2_per_mol_of_atoms": 0.32, "density_g_per_cm3": 6.85, "volume_Å3_per_atom": 20.58, "magnetic_order": "none", "formation_energy_with_spin_orbit_eV_per_atom": -2.826, "band_gap_with_spin_orbit_eV": 0.0, "states_at_fermi_level_with_spin_orbit_per_eV_per_atom": 0.14, "dimensions_of_bonding": 3, "is_polar": false, "nearest_neighbours_Å": {"Sc–O": 2.07, "La–O": 2.39, "La–Bi": 3.45}, "neighbours": {"La": "4 O at 2.39 Å, 4 Bi (2 at 3.45 and 2 at 3.48 Å), 2 Sc at 3.51 Å and 2 La at 3.76 Å", "Bi": "4 La (2 at 3.45 and 2 at 3.48 Å) and 4 Sc (2 at 3.73 and 2 at 3.76 Å)", "Sc": "4 O at 2.07 Å, 2 Sc at 3.24 Å, 2 La at 3.51 Å and 4 Bi (2 at 3.73 and 2 at 3.76 Å)", "O": "2 Sc at 2.07 Å (103° apart) and 2 La at 2.39 Å"}, "shortest_distances_of_other_pairs_Å": {"Bi–Bi": 3.88}, "lowest_mixture_of_other_formulas": [{"formula": "Sc2O3", "space_group": "Ia-3", "share_of_atoms": 0.5, "formation_energy_eV_per_atom": -3.857, "structure_is_from": "the Materials Project"}, {"formula": "La2BiO2", "space_group": "I4/mmm", "share_of_atoms": 0.25, "formation_energy_eV_per_atom": -2.928, "structure_is_from": "the Materials Project"}, {"formula": "LaBi", "space_group": "Fm-3m", "share_of_atoms": 0.2, "formation_energy_eV_per_atom": -1.312, "structure_is_from": "the Materials Project"}, {"formula": "Bi", "share_of_atoms": 0.05}], "energy_above_that_mixture_meV_per_atom": 103}, "structure": {"cell": {"a": 5.533, "b": 13.656, "c": 5.449}, "sites": [["La", "4c", 0, 0.0949, 0.25], ["Bi", "4c", 0, 0.75, 0.25], ["Sc", "4c", 0, 0.4361, 0.25], ["O", "8e", 0.266, 0, 0]], "relaxed_in": "r²SCAN", "before_relaxation": {"source": "a calculated one from the Alexandria database", "space_group": "Cmcm", "cell": {"a": 5.55, "b": 13.719, "c": 5.478}, "sites": [["La", "4c", 0, 0.0939, 0.25], ["Bi", "4c", 0, 0.75, 0.25], ["Sc", "4c", 0, 0.4354, 0.25], ["O", "8e", 0.2648, 0, 0]]}}, "notes_on_the_results": {"notes": ["In a separate calculation of its elastic constants at 0 K, a strain lowered the structure's energy, so it came out mechanically unstable. These values are for it undistorted.", "Through its 4 O, La shares edges with 2 La and 2 Sc, and corners with 4 Sc. Through its 4 O, Sc shares edges with 2 La and 2 Sc, and corners with 4 La. That count leaves out Bi.", "The formation energy is relative to double hcp La, rhombohedral Bi, hcp Sc (ferromagnetic in r²SCAN, unlike the real metal; the moments lower that metal by about 40 meV per Sc atom) and O₂ molecules.", "No lower state came from starting with parallel spins."]}, "run_times": {"relaxation_and_ground_state": ["The learned potential PET-MAD, first guess at the structure, which DFT may not use (10 atoms): 9 s on 4 vCPUs (AMD EPYC).", "r²SCAN single point, 5 runs (10 atoms): from 13 s (160 k-points, light settings) to 23 s (480 k-points) on 4 vCPUs, summing to 89 s.", "r²SCAN relaxation (10 atoms, 200 k-points, 6 steps): 11 s on 16 vCPUs (AMD EPYC).", "r²SCAN single point with band energies (10 atoms, 200 k-points, bands at 200 k-points): 11 s on 16 vCPUs (AMD EPYC).", "r²SCAN single point with density of states (10 atoms, 162 k-points, 1,296-point k-mesh for the density of states): 11 s on 16 vCPUs (AMD EPYC).", "r²SCAN+SOC single point with density of states (10 atoms, 162 k-points, 1,296-point k-mesh for the density of states): 45 s on 16 vCPUs (AMD EPYC).", "Together these used 27 vCPU-minutes."]}}